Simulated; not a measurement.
{"formula": "Na4FeO4", "space_group": "P-1", "property": "surface energy and band edges", "of": {"face": "(1 1 2)", "termination": "O (out of NaO), with Na at 0.58 Å, Na (out of NaO) at 0.92 Å and NaFe at 1.51 Å beneath it as cut"}, "method": {"name": "r²SCAN+U (U = 2.5 eV on Fe) on a slab", "program": "dft", "known_error": "Magnets with a gap are untested, and on ten faces of other crystals ionisation energies were on average 0.8 eV too low in r²SCAN and 0.4 eV off in HSE06, and up to 1.7 and 1.1 too low. No slab in those tests had a U."}, "notes": ["The slab was started in the crystal's magnetic order, and no other was tried at the face.", "The band edges are the crystal's own, and leave out the face's states in the gap.", "The moments are sizes, for each element's outermost atoms, however deep those lie. Each is within a sphere whose radius is about 0.4 of its atom's shortest bond, so a change in that bond at the face changes the value by that alone.", "The cut isn't flat, but goes round some atoms.", "The cut breaks 19.6 Na–O (2.32 to 2.50 Å) bonds per nm², for the two new faces together.", "In the slab's middle, the orbitals that have a U started from the crystal's own filling. Near its faces they went on from a thinner slab's, which had started from that too. The free atoms were slightly shaken. The outer ions' other fillings weren't searched, and one may lie lower.", "The slab is bare and stoichiometric. A learned potential (PET-OMat) chose its cut and starting positions, from which r²SCAN+U relaxed it, with its middle held. A reconstruction may have been missed.", "The remaining notes are on the crystal's structure and ground state.", "In our tests on oxides, the gap in r²SCAN with a U missed measured ones by 0.5 eV on average, and was about as often too wide as too narrow.", "r²SCAN+U can choose the wrong magnetic order, or give one to a crystal that really has none."], "values": {"surface_energy_J_per_m2": 0.53, "ionisation_energy_eV": 4.41, "electron_affinity_eV": 3.35, "gap_at_face_eV": 0.92, "empty_surface_states_below_conduction_bottom_eV": 0.14, "tensile_surface_stress_averaged_over_directions_N_per_m": 0.6, "outer_atoms_move_out_from_slab_middle_A": {"O": -0.21}, "moment_within_spheres_of_topmost_atoms_μB": {"Fe": 3.04}, "their_moment_within_spheres_in_the_crystal_μB": {"Fe": 3.06}}, "structure": {"cell": {"a": 5.728, "b": 5.734, "c": 8.14, "alpha": 72.28, "beta": 88.15, "gamma": 69.52}, "sites": [["Na", "2i", 0.2093, 0.0967, 0.3652], ["Na", "2i", 0.2295, 0.7504, 0.1655], ["Na", "2i", 0.2614, 0.2977, 0.9814], ["Na", "2i", 0.2774, 0.4519, 0.567], ["Fe", "2i", 0.2796, 0.9085, 0.748], ["O", "2i", 0.0297, 0.1888, 0.615], ["O", "2i", 0.0984, 0.7443, 0.8918], ["O", "2i", 0.4744, 0.0671, 0.7991], ["O", "2i", 0.4946, 0.3364, 0.3278]], "relaxed_in": "r²SCAN+U (U = 2.5 eV on Fe)", "starting_structure": "a measured one from the Crystallography Open Database", "slab": {"atoms": 216, "thickness_A": 19.9, "surface_cell": {"a": 11.11, "b": 13.07, "gamma": 100.0}}}, "ground_state": {"method": "r²SCAN+U", "program": "dft", "energy_above_hull_meV_per_atom": 0, "magnetic_order": "antiferromagnetic"}, "notes_on_the_results": {"notes": ["A calculation of the band edges in HSE06 failed."]}, "run_times": {"this_property": ["The learned potential PET-OMat, first guess at the structure, which DFT may not use (36 atoms): 12 s on 4 vCPUs (AMD EPYC).", "The learned potential PET-OMat, screening and relaxations of candidate slabs, 5 runs: from 5 s (at most 96 atoms) to 11 min (at most 200 atoms, 13 faces) on 16 vCPUs (AMD EPYC), summing to 22 min.", "r²SCAN+U relaxation in a fixed cell, 13 runs (spin-polarised): from 29 s (36 atoms, 32 k-points, 5 steps) to 17 min (216 atoms, 4 k-points, cell with vacuum, 6 steps) on 16 vCPUs, summing to 71 min.", "r²SCAN+U relaxation in a fixed cell (288 atoms, 4 k-points, spin-polarised, cell with vacuum, 8 steps): 28 min on 32 vCPUs (Intel Xeon).", "r²SCAN+U single point, 18 runs (spin-polarised): from 7 s (36 atoms, 32 k-points) to 22 min (180 atoms, 6 k-points, cell with vacuum) on 16 vCPUs, summing to 76 min.", "r²SCAN+U single point (288 atoms, 6 k-points, spin-polarised, cell with vacuum): 16 min on 32 vCPUs (Intel Xeon).", "r²SCAN+U single point with band energies, 4 runs (spin-polarised): from 10 s (36 atoms, 16 k-points, bands at 1 k-point) to 45 min (216 atoms, 9 k-points, bands at 14 k-points, cell with vacuum) on 16 vCPUs, summing to 55 min.", "r²SCAN+U single point with band energies (288 atoms, 6 k-points, bands at 10 k-points, spin-polarised, cell with vacuum): 39 min on 32 vCPUs (Intel Xeon).", "HSE06 single point with band energies (36 atoms, 16 k-points, bands at 1 k-point, spin-polarised): 54 s on 16 vCPUs (Intel Xeon).", "HSE06 single point, out of memory, 2 runs (spin-polarised, cell with vacuum): 26 s (180 atoms, 2 k-points) and 2.0 min (144 atoms, 4 k-points) on 16 vCPUs.", "HSE06 single point, 2 runs (72 atoms, 6 k-points, spin-polarised, cell with vacuum): 85 to 88 min each on 32 vCPUs (Intel Xeon).", "Together these used 198 vCPU-hours.", "These runs were for 5 cuts of its faces together."]}}